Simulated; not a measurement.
{"formula": "BiIn2SbO8", "space_group": "Cmmm", "property": "infrared spectrum", "method": {"name": "r²SCAN, from the harmonic vibrations at Γ and the Born charges", "program": "dft", "known_error": "In our tests of r²SCAN on 200 measured infrared and Raman lines of 41 crystals, half of the frequencies were within 1.6% and nine in ten within 7%, soft ones worst, but no intensity was compared with a measurement."}, "notes": ["By symmetry, the optical modes are 5Ag + 3B1g + 4B2g + 3B3g, seen in Raman spectra alone; 6B1u + 6B2u + 5B3u, seen in infrared spectra alone; and Au, seen in neither.", "Only a few kinds of bond are examined in naming a mode's motion, so it may also stretch others.", "The lines are at their harmonic, transverse frequencies. Stability away from Γ wasn't calculated. Intensities are areas, averaged over directions and for a mole of the formula as it's written. A relative one has the largest as 100, and is null where symmetry forbids the line. Brackets give the direction of the field that is absorbed. Only the main shares of the kinetic energy are given.", "The values leave out spin–orbit coupling.", "The remaining notes are on the crystal's structure and ground state.", "The gap of an oxide of Zn, Cd, In or tetravalent Sn in r²SCAN is often half the real one."], "structure": {"cell": {"a": 6.72, "b": 6.997, "c": 6.54}, "sites": [["Bi", "2a", 0, 0, 0], ["In", "4l", 0, 0.5, 0.2563], ["Sb", "2d", 0, 0, 0.5], ["O", "4g", 0.3039, 0, 0], ["O", "4h", 0.2911, 0, 0.5], ["O", "8n", 0, 0.1865, 0.2625]], "relaxed_in": "r²SCAN", "starting_structure": "a calculated one from the Alexandria database"}, "values": {"infrared_active_lines": 17, "strongest_line_cm-1": 411, "its_intensity_km_per_mol": 3273, "total_intensity_km_per_mol": 8729, "highest_polar_longitudinal_frequency_cm-1": 738, "lines": [{"frequency_cm-1": 88, "symmetry": "B1g", "relative_intensity": null, "raman_active": true, "kinetic_energy": "O 100%"}, {"frequency_cm-1": 105, "symmetry": "B2u (∥ b)", "relative_intensity": 1, "raman_active": false, "kinetic_energy": "Bi 55%, Sb 35%"}, {"frequency_cm-1": 108, "symmetry": "B2g", "relative_intensity": null, "raman_active": true, "kinetic_energy": "In 90%"}, {"frequency_cm-1": 127, "symmetry": "B1u (∥ c)", "relative_intensity": 0, "raman_active": false, "kinetic_energy": "In 50%, Bi 32%"}, {"frequency_cm-1": 140, "symmetry": "B3g", "relative_intensity": null, "raman_active": true, "kinetic_energy": "In 99%"}, {"frequency_cm-1": 172, "symmetry": "B3u (∥ a)", "relative_intensity": 0, "raman_active": false, "kinetic_energy": "Bi 55%, Sb 32%"}, {"frequency_cm-1": 174, "symmetry": "B2u (∥ b)", "relative_intensity": 16, "raman_active": false, "kinetic_energy": "O 70%, In 26%"}, {"frequency_cm-1": 202, "symmetry": "B3u (∥ a)", "relative_intensity": 17, "raman_active": false, "kinetic_energy": "In 48%, O 45%"}, {"frequency_cm-1": 206, "symmetry": "B2u (∥ b)", "relative_intensity": 4, "raman_active": false, "kinetic_energy": "O 56%, In 29%"}, {"frequency_cm-1": 227, "symmetry": "B1g", "relative_intensity": null, "raman_active": true, "kinetic_energy": "O 100%"}, {"frequency_cm-1": 246, "symmetry": "B2u (∥ b)", "relative_intensity": 3, "raman_active": false, "kinetic_energy": "O 58%, Sb 26%"}, {"frequency_cm-1": 249, "symmetry": "Ag", "relative_intensity": null, "raman_active": true, "kinetic_energy": "In 97%"}, {"frequency_cm-1": 258, "symmetry": "B2g", "relative_intensity": null, "raman_active": true, "kinetic_energy": "O 94%"}, {"frequency_cm-1": 264, "symmetry": "Au", "relative_intensity": null, "raman_active": false, "kinetic_energy": "O 100%"}, {"frequency_cm-1": 270, "symmetry": "B1u (∥ c)", "relative_intensity": 1, "raman_active": false, "kinetic_energy": "Sb 56%, Bi 35%"}, {"frequency_cm-1": 311, "symmetry": "B3u (∥ a)", "relative_intensity": 10, "raman_active": false, "kinetic_energy": "O 40%, Sb 39%"}, {"frequency_cm-1": 347, "symmetry": "B1g", "relative_intensity": null, "raman_active": true, "kinetic_energy": "O 100%"}, {"frequency_cm-1": 411, "symmetry": "B1u (∥ c)", "relative_intensity": 100, "raman_active": false, "kinetic_energy": "O 79%"}, {"frequency_cm-1": 427, "symmetry": "B3g", "relative_intensity": null, "raman_active": true, "kinetic_energy": "O 100%", "motion": "stretches Bi–O"}, {"frequency_cm-1": 432, "symmetry": "B2g", "relative_intensity": null, "raman_active": true, "kinetic_energy": "O 100%"}, {"frequency_cm-1": 481, "symmetry": "B2u (∥ b)", "relative_intensity": 5, "raman_active": false, "kinetic_energy": "O 98%", "motion": "stretches Bi–O"}, {"frequency_cm-1": 514, "symmetry": "B3g", "relative_intensity": null, "raman_active": true, "kinetic_energy": "O 99%", "motion": "stretches Sb–O"}, {"frequency_cm-1": 515, "symmetry": "B1u (∥ c)", "relative_intensity": 0, "raman_active": false, "kinetic_energy": "O 93%"}, {"frequency_cm-1": 527, "symmetry": "B2g", "relative_intensity": null, "raman_active": true, "kinetic_energy": "O 96%"}, {"frequency_cm-1": 543, "symmetry": "B2u (∥ b)", "relative_intensity": 36, "raman_active": false, "kinetic_energy": "O 90%", "motion": "stretches Sb–O"}, {"frequency_cm-1": 559, "symmetry": "Ag", "relative_intensity": null, "raman_active": true, "kinetic_energy": "O 98%", "motion": "stretches Bi–O"}, {"frequency_cm-1": 563, "symmetry": "B1u (∥ c)", "relative_intensity": 0, "raman_active": false, "kinetic_energy": "O 98%"}, {"frequency_cm-1": 579, "symmetry": "B3u (∥ a)", "relative_intensity": 25, "raman_active": false, "kinetic_energy": "O 94%", "motion": "stretches Bi–O"}, {"frequency_cm-1": 599, "symmetry": "Ag", "relative_intensity": null, "raman_active": true, "kinetic_energy": "O 100%", "motion": "stretches Sb–O"}, {"frequency_cm-1": 634, "symmetry": "B1u (∥ c)", "relative_intensity": 1, "raman_active": false, "kinetic_energy": "O 98%", "motion": "stretches Sb–O"}, {"frequency_cm-1": 639, "symmetry": "B3u (∥ a)", "relative_intensity": 46, "raman_active": false, "kinetic_energy": "O 92%", "motion": "stretches Sb–O"}, {"frequency_cm-1": 675, "symmetry": "Ag", "relative_intensity": null, "raman_active": true, "kinetic_energy": "O 99%", "motion": "stretches Bi–O"}, {"frequency_cm-1": 735, "symmetry": "Ag", "relative_intensity": null, "raman_active": true, "kinetic_energy": "O 100%", "motion": "stretches Sb–O"}]}, "ground_state": {"method": "r²SCAN", "program": "dft", "energy_above_hull_meV_per_atom": 31, "magnetic_order": "none"}, "notes_on_the_results": {"notes": ["The Born charges, as means over directions and each element's atoms, are 4.66 for Bi, 3.69 for In, 4.77 for Sb and −2.10 for O. A line's dipole needn't follow from the mean Born charges, since their principal values run from 3.52 to 5.64 for Bi, from 3.12 to 6.18 for Sb and from −3.07 to −1.20 for O."]}, "run_times": {"this_property": ["r²SCAN DFPT Γ-point phonons, permittivity and Born charges with their ground state (12 atoms, 256 k-points, further k-points of its own for the field's response): 82 s on 16 vCPUs (AMD EPYC)."]}}